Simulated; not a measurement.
{"formula": "Sr5Se4S", "space_group": "I4/mmm", "property": "Seebeck coefficient against doping and temperature", "of": {"carriers": "holes"}, "method": {"name": "Boltzmann equation at a constant relaxation time, on r²SCAN's bands with spin–orbit coupling and without rVV10", "program": "The DFT code and BoltzTraP2 26.3.1", "known_error": "In our only tests with gaps over 1 eV in r²SCAN, on three oxides and TiCoSb, whose gaps reach 2.2 eV, it fell short of all 14 measured coefficients, typically by a third. Our checks add no k-points between the lines that a note describes, so a value can occasionally be off by several times what they show, above all where many bands cross near an edge, as in a supercell."}, "notes": ["Each mass is that of one parabolic band with as many holes and the same conductivity or Seebeck coefficient.", "The values without an axis are for grains of all orientations side by side.", "While one sign of carrier conducts, the coefficient depends on how the relaxation time changes with energy, and not on its length. The second set of values has scattering in proportion to the density of states, which in doped crystals missed measurements by more, nearly always falling short, and sometimes had the wrong sign.", "Doping only moves the Fermi level in the static crystal's bands, which is crude at 10²¹ per cm³. Phonon drag and polarons are left out, and whether the crystal can be so doped or so heated isn't calculated.", "The remaining notes are on the crystal's structure and ground state.", "The gap in r²SCAN+rVV10 is typically 20 to 30% too narrow, by our tests."], "caution": "Some of these results are doubtful; see the notes after them.", "structure": {"cell": {"a": 4.384, "c": 30.978}, "sites": [["Sr", "2a", 0, 0, 0], ["Sr", "4e", 0, 0, 0.1998], ["Sr", "4e", 0, 0, 0.4022], ["Se", "4e", 0, 0, 0.0992], ["Se", "4e", 0, 0, 0.3008], ["S", "2b", 0, 0, 0.5]], "relaxed_in": "r²SCAN+rVV10", "starting_structure": "a calculated one from the Alexandria database"}, "values": {"net_doping_per_cm3": [1e+18, 1e+19, 1e+20, 1e+21], "seebeck_coefficient_microvolt_per_K": {"300 K": [494, 300, 128, 38], "600 K": [592, 394, 206, 80], "900 K": [657, 459, 268, 123]}, "seebeck_coefficient_with_scattering_by_density_of_states_microvolt_per_K": {"300 K": [417, 229, 87, 8], "600 K": [525, 329, 147, 19], "900 K": [582, 385, 194, 41]}, "seebeck_coefficient_by_axis_microvolt_per_K": {"a": {"300 K": [489, 296, 126, 41], "600 K": [591, 394, 207, 82], "900 K": [658, 461, 270, 124]}, "c": {"300 K": [519, 323, 138, 26], "600 K": [596, 398, 204, 68], "900 K": [650, 452, 258, 115]}}, "conductivity_over_relaxation_time_1e18_per_ohm_m_s": {"300 K": [0.035, 0.35, 3.2, 21], "600 K": [0.03, 0.3, 2.8, 20], "900 K": [0.026, 0.26, 2.5, 19]}, "conductivity_over_relaxation_time_by_axis_1e18_per_ohm_m_s": {"a": {"300 K": [0.044, 0.43, 3.9, 27], "600 K": [0.037, 0.36, 3.4, 26], "900 K": [0.031, 0.31, 3.0, 24]}, "c": {"300 K": [0.018, 0.18, 1.9, 10], "600 K": [0.017, 0.17, 1.6, 10], "900 K": [0.014, 0.14, 1.4, 9.8]}}, "fermi_level_below_the_valence_band_top_eV": {"300 K": [-0.08, -0.02, 0.07, 0.28], "600 K": [-0.22, -0.1, 0.03, 0.26], "900 K": [-0.4, -0.22, -0.03, 0.24]}, "conductivity_mass_in_electron_masses": {"300 K": [0.79, 0.81, 0.88, 1.3], "600 K": [0.94, 0.95, 1.0, 1.4], "900 K": [1.1, 1.1, 1.1, 1.5]}, "seebeck_mass_in_electron_masses": {"300 K": [1.0, 1.0, 1.1, 1.3], "600 K": [1.1, 1.1, 1.1, 1.4], "900 K": [1.2, 1.2, 1.2, 1.5]}, "highest_power_factor_over_relaxation_time_1e10_W_per_m_K2_s": {"300 K": 5.3, "600 K": 13, "900 K": 29}, "doping_at_that_power_factor_per_cm3": {"300 K": 8e+19, "600 K": 3e+20, "900 K": 1e+21}, "seebeck_coefficient_at_that_power_factor_microvolt_per_K": {"300 K": 146, "600 K": 142, "900 K": 123}, "gap_of_these_bands_eV": 2.52}, "ground_state": {"method": "r²SCAN+rVV10", "program": "dft", "energy_above_hull_meV_per_atom": 7, "magnetic_order": "none"}, "notes_on_the_results": {"notes": ["The bands have a gap of 2.52 eV, against a gap of 2.65 eV without spin–orbit coupling.", "The sums count the calculated bands' states within 1.2 eV of the band edges, with BoltzTraP2's limit on the Fermi function's argument (fd._FD_XMAX) set to 60. For the second set, our script finds the mean squared velocity at each energy in bins of 0.005 meV, on up to eight randomly shifted k-meshes.", "BoltzTraP2 interpolated the bands from 548 k-points that symmetry leaves distinct, and misses further points near the edges by about 1 meV. The crystal's lattice planes lie up to 15.5 Å apart, so each k-point near a band edge was put on a line of 16 across the zone, at right angles to those planes. As a check, the sums were repeated with lines of half as many, and with a Fourier series that is smoother from one line to the next, each time with other random shifts. That changes the given tables of Seebeck coefficients and conductivities by 2% or less, with a coefficient's size taken as at least 86 μV/K and at most 500.", "The highest power factor is sought among the dopings of 10¹⁷ to 10²¹ per cm³ that give the coefficient the carriers' own sign, and leave the Fermi level within 0.5 eV of the gap. At 900 K it is still rising at one of those limits."]}, "run_times": {"this_property": ["r²SCAN single point, 2 runs (10 atoms): 8 s (49 k-points) and 16 s (144 k-points) on 4 vCPUs (AMD EPYC).", "r²SCAN single point with band energies, 2 runs (10 atoms, 49 k-points): 11 s (bands at 10 k-points) and 12 s (bands at 33 k-points) on 4 vCPUs (AMD EPYC).", "r²SCAN+SOC single point with band energies, 4 runs (10 atoms, 49 k-points): from 13 s (bands at 22 k-points) to 29 s (bands at 90 k-points) on 16 vCPUs (AMD EPYC), summing to 84 s.", "r²SCAN+SOC single point with band energies, 2 runs (10 atoms, 49 k-points): 3.2 min (bands at 188 k-points) and 5.1 min (bands at 189 k-points) on 16 vCPUs (Intel Xeon).", "BoltzTraP2, band interpolation and Boltzmann transport, 3 runs (10 atoms, 17 bands): from 29 s to 33 s (both of those: 548 irreducible k-points) on 4 vCPUs (AMD EPYC), summing to 93 s.", "Together these used 2.7 vCPU-hours."]}}